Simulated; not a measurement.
{"property": "formation energy and charge levels of a defect in a 2D semiconductor or insulator", "host": "monolayer PdSe₂ (pentagonal)", "formula": "PdSe2", "defect": "Ir on a site of Pd", "symbol": "Ir_Pd", "series": ["Atoms on a site of Pd, in monolayer PdSe₂, with what is put in changing", "Monolayers with Ir on the site of a cation, with the host changing"], "method": "Plane-wave PAW DFT in our DFT code, on a free-standing monolayer that repeats only in its plane, with no symmetry and no vibrations. r²SCAN+rVV10 made 62 rough relaxations in a cell of 48 sites at one k-point, from different sites, remade bonds, random moves and net spins, and from the lowest neutral shapes among 120 relaxations in the learned potential PET-MAD and in another. r²SCAN+rVV10 relaxed the lowest few at each charge in the main cell of 72 sites at Γ, and HSE06, which has no dispersion here, relaxed the lowest few of those, and each charge's shape at the next. r²SCAN+rVV10 also tried HSE06's lowest. rev-vdW-DF2 relaxed only r²SCAN+rVV10's lowest, or failing that HSE06's. Each of these three functionals has its own lattice, which is held. Forces were brought under 0.025 eV/Å. The charges from −2 to +2 were tried. The screened hybrid is a single point on HSE06's structure. It is r²SCAN with a share of exact exchange that follows the sheet's calculated screening, from 7% at short range to 100% at long range. Spin–orbit coupling is only in the values that name it, which are single points with any moment along the normal. Each listed charge's lowest state in the main cell was tested by our DFT code's search for lower electronic states. A charged cell is corrected to a lone defect by our own form of the dielectric-slab correction (after Komsa and others, Phys. Rev. X 4, 031044), with r²SCAN+rVV10's static polarisabilities and the far atoms' potentials.", "lab_check_and_known_error": "This kind missed its lab check for levels, sites and ionisation energies, and passed it for the type of doping. The levels were measured by tunnelling in Mo and W dichalcogenides on substrates, while these sheets are free, and are themselves uncertain by 0.1 to 0.35 eV. With spin–orbit shifts added, HSE06's one-electron levels missed 21 measured depths by 0.30 eV on average (14% of the gap, against a mark of 10%), mostly by being shallower, and ordered 87% of clearly different pairs rightly. Its charge transition levels missed 12 by 0.29 eV (15%), the screened hybrid's by 0.27 (14%), and both ordered only 55% rightly. HSE06 had the measured type of doping in 24 of 26 cases, and the site, shape or spin in 10 of 14, some of them measured on thicker crystals, and two hosts' ionisation energies missed by 3% on average. Before doubtful measurements were set aside those were 25 of 29, 10 of 15 and, for three hosts, 6%. No formation energy was checked against a measurement. In r²SCAN+rVV10, and mostly in Mo and W dichalcogenides, a cell about twice as large moved formation energies and levels by 0.02 eV on average (under 1% of the mean energy or gap), though a shallow carrier's can move by 0.2. In that functional VASP repeated 49 formation energies to 0.02 eV on average (0.7% of their mean size), and 99 levels to under 0.01 eV (0.3% of the gap). In 59 cases from across this kind, a search with three times the starts found an HSE06 state that was over 0.1 eV lower (4% of a typical gap) at 10 of 195 charges, by up to 0.85 eV, though at none in a Mo or W dichalcogenide.", "definitions": "A defect counts as named while its guests stay near their sites and no other atom leaves its own by most of a bond. Other defects of the same atoms, such as swaps, weren't searched in full. Charge transition levels are thermodynamic, between the lowest shapes and spins found at each charge, and include the weakly screened energy of charging a sheet in vacuum. Of the band gaps, only the screened hybrid's and G₀W₀'s have that energy too, so a level just beyond another method's edge (a negative depth) can be inside a free sheet's gap. The screened hybrid's depths can be a few tenths of an eV too large, as its gap is mostly wider than G₀W₀'s and lacks spin–orbit coupling. A substrate or a dielectric would narrow the gap, and make donors and acceptors shallower. A carrier spreads over the cell if its mean weight on the outer half of the atoms is over 60% of that on all. A charge that is only such a carrier isn't counted, and a method that doesn't hold a charge has no value for its levels. A defect that is positive at mid-gap acts as a donor, and one that is negative as an acceptor, while a neutral one may still be a deep trap. There two charges are given where a level lies within 0.1 eV, and a neutral defect's spread carrier counts as given up. The screening length is 2π times the in-plane polarisability. One-electron levels are Kohn–Sham eigenvalues above that method's valence band, aligned by the far atoms with no charge correction. They're among the ten bands on either side of the last filled one, less those that spread over the cell. Without spin or spin–orbit coupling each holds two electrons. HSE06's solid reservoirs have r²SCAN+rVV10's cells, which are scaled to its own minimum unless they hold layers, chains or molecules. In a limit that is rich in one of the host's elements, the monolayer sets the other's, and no further compound is considered. A method in which the monolayer is unstable against its elements has no such limits. Heights count from the bent sheet, and nearest atoms are in Å from the defect's middle, with z along the normal. Moments are Hirshfeld's. A small v is a vacancy.", "notes": ["HSE06 suits metals poorly, so its formation energies that rest on metallic Pd are less sure, though the levels don't rest on that. In HSE06, r²SCAN+rVV10 and rev-vdW-DF2 that metal has a cohesion of about 3.0, 4.4 and 4.0 eV an atom.", "HSE06 suits metals poorly, so its formation energies that rest on metallic Ir are less sure, though the levels don't rest on that. In HSE06, r²SCAN+rVV10 and rev-vdW-DF2 that metal has a cohesion of about 6.4, 7.6 and 7.7 eV an atom.", "Ir_Pd(+1) is counted, in r²SCAN+rVV10 and the runs that start from it, with a net spin of 0 μB.", "Ir_Pd(+1) has another spin within 0.05 eV in HSE06, so its spin is undecided.", "At the charge +2, HSE06 didn't hold a further hole at the defect.", "At the charge -2, r²SCAN+rVV10 didn't hold a further electron at the defect.", "In the screened hybrid the charge +1 is stable over less than 0.15 eV, which is within the method's error."], "host_values": {"lattice_constants_Å": {"HSE06": [5.681, 5.846], "r²SCAN+rVV10": [5.642, 5.846], "rev-vdW-DF2": [5.678, 5.882]}, "bonds_in_HSE06_Å": {"Se–Se": [2.37], "Pd–Se": [2.43, 2.44]}, "band_gap_eV": {"HSE06": 2.21, "screened hybrid": 2.8, "r²SCAN+rVV10": 1.61, "rev-vdW-DF2": 1.39, "r²SCAN+rVV10 with spin–orbit coupling": 1.6, "G₀W₀ from r²SCAN, on HSE06's structure": 2.54}, "valence_band_from_the_vacuum_eV": {"HSE06": -5.97, "screened hybrid": -6.3, "r²SCAN+rVV10": -5.61, "rev-vdW-DF2": -5.6, "r²SCAN+rVV10 with spin–orbit coupling": -5.61}, "static_screening_length_in_r²SCAN+rVV10_Å": 28.5, "formation_energy_eV_per_formula_unit": {"HSE06": -1.3, "r²SCAN+rVV10": -0.51, "rev-vdW-DF2": -0.38}}, "formation_energy_when_neutral_eV": {"from fcc Ir and fcc Pd": {"HSE06": 1.46, "r²SCAN+rVV10": 1.44, "rev-vdW-DF2": 1.46}, "on the two limits": "They are lower bounds, since a guest's own compounds with the host's elements may form first, which can raise them by several eV.", "Se-rich, with Ir from fcc Ir": {"HSE06": 0.16, "r²SCAN+rVV10": 0.93, "rev-vdW-DF2": 1.08}, "Pd-rich, with Ir from fcc Ir": {"HSE06": 1.46, "r²SCAN+rVV10": 1.44, "rev-vdW-DF2": 1.46}}, "charge_with_the_Fermi_level_at_mid_gap": {"HSE06": "0", "screened hybrid": "0", "r²SCAN+rVV10": "0", "rev-vdW-DF2": "0"}, "charges_stable_within_the_gap": {"HSE06": [0, -1], "screened hybrid": [1, 0, -1]}, "charge_transition_levels": [{"transition": "(+1/0)", "caution": "Some of these results are doubtful; see the notes after them.", "from_the_vacuum_eV": {"HSE06": -6.23, "screened hybrid": -6.17, "r²SCAN+rVV10": -5.98, "rev-vdW-DF2": -5.9, "r²SCAN+rVV10 with spin–orbit coupling": -5.95}, "above_the_valence_band_eV": {"HSE06": -0.25, "screened hybrid": 0.12, "r²SCAN+rVV10": -0.37, "rev-vdW-DF2": -0.3, "r²SCAN+rVV10 with spin–orbit coupling": -0.35}, "below_the_conduction_band_eV": {"HSE06": 2.46, "screened hybrid": 2.68, "r²SCAN+rVV10": 1.98, "rev-vdW-DF2": 1.7, "r²SCAN+rVV10 with spin–orbit coupling": 1.95}, "notes_on_the_results": {"caution": ["At the charge +1, r²SCAN+rVV10 has another shape or spin than HSE06, and rev-vdW-DF2 starts from that."]}}, {"transition": "(0/-1)", "from_the_vacuum_eV": {"HSE06": -4.54, "screened hybrid": -4.61, "r²SCAN+rVV10": -4.61, "rev-vdW-DF2": -4.78, "r²SCAN+rVV10 with spin–orbit coupling": -4.56}, "above_the_valence_band_eV": {"HSE06": 1.43, "screened hybrid": 1.69, "r²SCAN+rVV10": 1.01, "rev-vdW-DF2": 0.82, "r²SCAN+rVV10 with spin–orbit coupling": 1.05}, "below_the_conduction_band_eV": {"HSE06": 0.78, "screened hybrid": 1.11, "r²SCAN+rVV10": 0.6, "rev-vdW-DF2": 0.57, "r²SCAN+rVV10 with spin–orbit coupling": 0.56}}], "agreement_of_the_methods": "HSE06, r²SCAN+rVV10 and rev-vdW-DF2 agree on the sign of the formation energy from the elements, and span 0.02 eV, or 1% of the largest. HSE06, screened hybrid, r²SCAN+rVV10 and rev-vdW-DF2 agree on its charge at mid-gap. From the vacuum, the 4 functionals' (+1/0) levels span 0.33 eV, or 15% of HSE06's gap. From the vacuum, the 4 functionals' (0/-1) levels span 0.24 eV, or 11% of HSE06's gap.", "states": [{"charge": 1, "method": "HSE06", "net_spin_μB": 2, "structure": "One Ir lies 0.08 Å along the normal from a site of Pd, with 4 Se at 2.35, 2.37, 2.39 and 2.42 Å. The sheet bends by 0.2 Å across the cell.", "largest_moments_μB": ["Ir 0.89", "Se 0.25", "Se 0.14", "Se 0.10", "Se 0.09", "Se 0.05", "Pd 0.05"], "Bader_charges_e": ["Ir +0.21"], "one_electron_levels_in_the_gap_eV": {"HSE06": ["2.01: up, empty, 57% on Se, 41% on Pd", "2.17: up, empty, 59% on Se, 39% on Pd", "0.54: down, empty, 53% on Se, 33% on Ir, 15% on Pd", "0.68: down, empty, 47% on Se, 40% on Ir, 13% on Pd", "2.08: down, empty, 57% on Se, 40% on Pd"], "r²SCAN+rVV10 with spin–orbit coupling": ["0.19 (×2): empty", "1.54 (×2): empty"]}, "charge_correction_eV": 0.65, "nearest_atoms": ["Ir 0.00 0.00 -0.02", "Se 2.22 0.70 -0.37", "Se 0.66 -2.23 -0.49", "Se -0.63 2.23 0.55", "Se -2.23 -0.63 0.68", "Se -3.49 0.72 -0.82", "Se 3.58 -0.73 0.90"], "next_states_found": [{"higher_by_eV": {"HSE06": 0.02}, "net_spin_μB": 0, "structure": "One Ir lies on a site of Pd, with 4 Se at 2.28 (×2) and 2.45 (×2) Å. The sheet bends by 0.3 Å across the cell."}]}, {"charge": 0, "method": "HSE06", "net_spin_μB": 1, "structure": "One Ir lies on a site of Pd, with 4 Se at 2.38 (×2) and 2.43 (×2) Å.", "largest_moments_μB": ["Ir 0.71", "Se 0.07", "Se 0.07"], "Bader_charges_e": ["Ir +0.18"], "one_electron_levels_in_the_gap_eV": {"HSE06": ["1.31: down, empty, 54% on Ir, 33% on Se, 12% on Pd"], "r²SCAN+rVV10 with spin–orbit coupling": ["0.05 (×2): filled", "0.58: empty"]}, "nearest_atoms": ["Ir 0.00 0.00 0.00", "Se -0.63 2.21 0.60", "Se 0.63 -2.21 -0.61", "Se -2.23 -0.67 0.72", "Se 2.22 0.67 -0.72", "Se 3.50 -0.69 0.76", "Se -3.50 0.69 -0.77"]}, {"charge": -1, "method": "HSE06", "net_spin_μB": 0, "structure": "One Ir lies on a site of Pd, with 4 Se at 2.38 Å.", "Bader_charges_e": ["Ir -0.02"], "one_electron_levels_in_the_gap_eV": {"HSE06": ["0.08: filled, 72% on Se, 27% on Pd", "0.43: filled, 76% on Ir, 19% on Se, 5% on Pd", "0.49: filled, 50% on Ir, 39% on Se, 11% on Pd", "0.72: filled, 44% on Ir, 43% on Se, 13% on Pd"], "r²SCAN+rVV10 with spin–orbit coupling": ["0.07 (×2): filled", "0.12 (×2): filled", "0.53 (×2): filled", "0.72 (×2): filled"]}, "charge_correction_eV": 0.68, "nearest_atoms": ["Ir 0.00 0.00 0.00", "Se 0.64 -2.19 -0.69", "Se -0.64 2.19 0.69", "Se -2.18 -0.70 0.67", "Se 2.18 0.70 -0.68", "Se -3.48 0.68 -0.80", "Se 3.48 -0.68 0.79", "Se 0.63 3.62 -0.75", "Se -0.63 -3.62 0.76"]}], "lowest_neutral_shapes_of_the_search": [{"method": "r²SCAN+rVV10, roughly, in the small cell", "above_the_lowest_eV": 0.0, "net_spin_μB": 1, "structure": "One Ir lies on a site of Pd, with 4 Se at 2.37 (×2) and 2.42 (×2) Å."}, {"method": "r²SCAN+rVV10, roughly, in the small cell", "above_the_lowest_eV": 0.32, "net_spin_μB": 1, "structure": "One Se lies 1.85 Å inwards and 0.21 Å sideways from a site of Se, with 1 Ir at 2.33 Å, 1 Se at 2.41 Å and 1 Pd at 2.44 Å. One Ir lies 0.37 Å along the normal from a site of Pd, with 4 Se at 2.33, 2.38, 2.41 and 2.44 Å. Those two sites are 2.45 Å apart. The sheet bends by 0.5 Å across the cell."}], "run_times": ["r²SCAN+rVV10 single point in our DFT code (48 atoms): 26 s on 4 vCPUs (AMD EPYC).", "r²SCAN+rVV10 rough relaxations of the search, up to eight in turn, in our DFT code, 15 runs (48 atoms): 80 to 5,130 s each on 4 vCPUs (AMD EPYC, Intel Xeon).", "relaxations with a learned potential, and not DFT (48 atoms): 9 s on one shared H100.", "relaxations with the learned potential PET-MAD, and not DFT (48 atoms): 82 s on 16 vCPUs (AMD EPYC).", "r²SCAN+rVV10 single point in our DFT code, 5 runs (72 atoms): 35 to 102 s each on 16 vCPUs (AMD EPYC).", "r²SCAN+rVV10 relaxation in our DFT code, 7 runs (72 atoms): 96 to 280 s each on 16 vCPUs (AMD EPYC, Intel Xeon).", "HSE06 single point in our DFT code (72 atoms): 16 s on one H200.", "HSE06 relaxation in our DFT code, 4 runs (72 atoms): 13 to 39 s each on one H200.", "HSE06 relaxation in our DFT code (72 atoms): 313 s on 16 vCPUs (AMD EPYC).", "HSE06 relaxation in our DFT code (72 atoms): 12 s on one H100.", "HSE06 search for a lower electronic state in our DFT code, 2 runs (72 atoms): 30 to 64 s each on one H100.", "r²SCAN+rVV10 search for a lower electronic state in our DFT code, 3 runs (72 atoms): 219 to 860 s each on 16 vCPUs (AMD EPYC).", "screened hybrid single point in our DFT code (72 atoms): 30 s on one H200.", "screened hybrid single point with a search for a lower electronic state in our DFT code, 3 runs (72 atoms): 56 to 130 s each on one H200.", "rev-vdW-DF2 single point in our DFT code (72 atoms): 23 s on 16 vCPUs (AMD EPYC).", "rev-vdW-DF2 relaxation with a search for a lower electronic state in our DFT code, 3 runs (72 atoms): 45 to 160 s each on 16 vCPUs (AMD EPYC).", "r²SCAN+rVV10 spin–orbit single point in our DFT code (72 atoms): 17 s on one H100.", "r²SCAN+rVV10 spin–orbit single point with a search for a lower electronic state in our DFT code, 3 runs (72 atoms): 18 to 38 s each on one H200.", "HSE06 search for a lower electronic state in our DFT code, 2 runs (72 atoms): 36 to 48 s each on one H200."]}